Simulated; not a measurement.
{"property": "capture of carriers at a defect's level", "host": "monoclinic HfO₂", "formula": "HfO2", "space_group": "P2_1/c", "defect": "Mg on a site of Hf next to Si on a site of Hf", "symbol": "Mg_Hf–Si_Hf", "level": "(-2/-3)", "series": ["Capture at the levels of Mg_Hf–Si_Hf in monoclinic HfO₂", "Capture at the (-2/-3) level of Mg_Hf in monoclinic HfO₂, alone and with a neighbouring defect", "Capture at the (-2/-3) level of Si_Hf in monoclinic HfO₂, alone and with a neighbouring defect"], "method": "Every value is calculated by DFT, and not measured, in our plane-wave PAW DFT code. Each is under its method's name: the screened hybrid HSE06; DD-r²SCAN, which is r²SCAN with a share of 1/ε∞ = 0.22 of unscreened exact exchange; the middle-range hybrid HISS; or plain r²SCAN, whose gap is too narrow. The cell has 144 sites, on r²SCAN's lattice, with one mean-value k-point and smooth cutoffs centred on 510 eV (HSE06 and HISS) and 540 eV (DD-r²SCAN and r²SCAN). Each charge's start came from a search of many sites, shapes and spins in r²SCAN and HSE06, on an earlier build. HSE06 relaxed those starts. To find two states that a downhill path joins, one charge's structure is then given the other charge and relaxed. Each method relaxed both states at those spins, and followed each along the line through the minima, with closed shells kept unpolarised. Lower electronic states were searched for at both minima's structures, and not at the other points. The points take a looser SCF tolerance than the default, which moved a test's energy by under 0.2 meV. Where the carrier leaves its orbital on the defect, the difference of the two curves is extended as a straight line. Levels have Kumagai and Oba's correction (Phys. Rev. B 89, 195205), and count from that method's own band edges. The ions beyond the cell are added, as a second vibration that a point charge displaces, to the relaxation energies, Huang–Rhys factors, light, barriers and cross-sections. Cross-sections follow Alkauskas, Yan and Van de Walle (Phys. Rev. B 90, 075202), on each method's anharmonic curves. All take HSE06's electron–phonon coupling with the bands within 26 meV of the edge, uncorrected for the cell's charge, and a point charge's Sommerfeld factor at HSE06's harmonic mean mass. That analysis is by our own code. There is no spin–orbit coupling, dispersion term, vibrational entropy or narrowing of the gap by vibrations.", "lab_check": {"result": "This kind missed most of the marks that were set before it was compared with measurements. Only its levels passed. The figures are HSE06's, mostly for Si, Ge and GaN, and no gate oxide or silicon nitride was checked.", "levels": "Passed in HSE06 and DD-r²SCAN, and missed in the other two. 55 of 57 were found, and missed by 0.13 eV on average (10% of the gap), and by up to 0.67. DD-r²SCAN's missed by 0.13, HISS's by 0.18 and r²SCAN's by 0.28. Differences within a host missed by 0.14 eV, which is 90% of their mean size, though those over 0.2 eV had the right sign in 93% of pairs. The only three in oxides (Ga₂O₃ and ZnO) were all about 0.4 eV too shallow (34 to 71% of their depth). HSE06's gaps of GaN and AlN are 8% too narrow, and the other hybrids' 5 to 16% too wide. Oxides' gaps may be further off.", "relaxation_energies": "Missed. 20 were too large by 0.17 eV on average (53% of the measured mean), as an offset and not a factor, and the other hybrids' were larger still. In GaN about 0.07 eV of that comes from how the measured ones are defined. Changes within a host were good to 28%, and those over 0.1 eV had the right sign in 96% of pairs. Ten phonon energies were 37% too low, largely as they leave out the ions beyond the cell.", "light": "Missed. All 16 energies were too low, by 0.45 eV on average (17%; DD-r²SCAN's missed by 12% and HISS's by 11%) and by up to 1.3 in ZnO, though changes over 0.2 eV within a host all had the right sign. Ten widths in GaN were within 11% on average, but their order was unreliable.", "cross_sections": "Missed badly. 30 of 44 got a value. The 16 that release under three times their relaxation energy were off by a median factor of 10, and by up to 10⁵. The other 14 were off by a median factor of about 6,000, and by up to 10¹⁰ or more, nearly all too low, as were all 7 at attractive centres.", "barriers": "Missed. The cross-sections' own had a value for only 11, which missed by 0.02 eV on average, or as much as their size. Of the 16 classical barriers on the curves, 8 were under 0.1 eV, and the rest were 0.12 to 2.3 eV. So a high barrier or a small cross-section here doesn't show that the real capture is slow."}, "known_error": "A random sample, of 69 levels of 25 defects, was repeated in HSE06 in a cell about twice as large, at one k-point. In gaps over 2 eV the levels moved by 0.3% of the gap on average, the relaxation energies by 1.5% of their mean and the barriers by 5% of theirs. In narrower gaps those were 1.3%, 7% and 27%, the last mostly in a few cases. Cross-sections typically moved under twofold, but at worst by over 10⁵ (in Ge). By the later, fuller set of those repeats, about one in nine distances between the minima, and one in seven Huang–Rhys factors, moved by 10% or more. Searching 26 crossings in all coordinates changed their barriers by about 20% of their mean, and lowered 5 by over 0.1 eV. In a small cell, VASP's HSE06 repeated 172 sums of the two relaxation energies to 0.3% of their mean in the wider gaps, and to 0.5% in the narrower. In one more it ended in another electronic state, and was 55% higher. A barrier that rests on an extended curve is rough. Searching 61 defects again, with three times the random moves, found a lower state at 7 of their 183 stable charges (4%).", "definitions": "Q is the mass-weighted distance along the straight line from the higher charge's minimum (x = 0) to the lower's (x = 1). A charge's relaxation energy is its energy at the other's structure above its own minimum. Its phonon energy is from the cell's curvature along Q about that minimum, and its Huang–Rhys factor counts the phonons in its relaxation. A barrier on the curves is the least classical energy at which the two states meet, with the carrier at its band's edge. Tunnelling or a crossing off the line can make a real activation energy far lower, and a repulsive centre's field adds to it. Marcus's is (released − λ)²/4λ, for the mean relaxation energy λ, where the two are within twofold. A capture is inverted if it releases more than the final charge's relaxation energy. Light's energies are vertical ones, between the level and that band's edge. They're given where they lie in the gap and both charges keep the carrier on the defect, and don't show that it glows. A width is at half height, for a Gaussian. It takes one vibration along the line for all those in the cell, and so is narrower than they would give wherever soft and stiff ones both take part. A cross-section is for direct capture by many phonons alone, into one final structure, and is the coefficient over √(3kT/m), with the density-of-states mass. It leaves out capture through excited or hydrogen-like states, other vibrations, Auger capture and light, so a real one can be far larger. The carrier is taken to be in its band, though many oxides trap holes by themselves. A host's atom between the sites, with an empty site beside it, has sometimes just swung aside by about 1 Å, with its bonds whole. A small v is a vacancy.", "notes_with_values_in_HSE06_unless_they_name_another_method": ["In this host HSE06 traps a hole with no defect, about 0.11 eV from its band's edge. So a defect binds one only by as much as its level is deeper than that.", "Some of these results are doubtful; see the notes after them."], "band_gap_eV": {"HSE06": 5.72, "DD-r²SCAN": 6.58, "HISS": 6.58, "r²SCAN": 4.59}, "level_above_valence_band_eV": {"HSE06": 5.05, "DD-r²SCAN": 5.44, "HISS": 5.69, "r²SCAN": 4.15}, "distance_between_the_minima_u½Å": {"HSE06": 5.62, "DD-r²SCAN": 5.76, "HISS": 5.75, "r²SCAN": 5.52}, "longest_move_of_an_atom_Å": {"HSE06": 0.81, "DD-r²SCAN": 0.83, "HISS": 0.83, "r²SCAN": 0.81}, "part_of_each_relaxation_energy_from_ions_beyond_the_cell_eV": 0.28, "states": [{"charge": -2, "net_spin_μB": 0, "structure_in_HSE06": "One Mg lies on a 7-fold site of Hf, with 7 O at 2.01 to 2.40 Å and 1 Si at 2.85 Å. One Si lies 0.78 Å from a 7-fold site of Hf, with 4 O at 1.63 to 1.74 Å and 1 Mg at 2.85 Å. Those two atoms are 2.85 Å apart.", "relaxation_energy_eV": {"HSE06": 1.98, "DD-r²SCAN": 2.05, "HISS": 2.14, "r²SCAN": 1.8}, "phonon_energy_meV": {"HSE06": 48, "DD-r²SCAN": 49, "HISS": 50, "r²SCAN": 47}, "Huang_Rhys_factor": {"HSE06": 39.0, "DD-r²SCAN": 39.0, "HISS": 41.0, "r²SCAN": 36.0}}, {"charge": -3, "net_spin_μB": 1, "structure_in_HSE06": "One Mg lies on a 7-fold site of Hf, with 7 O at 2.05 to 2.34 Å and 1 Si at 2.80 Å. One Si lies 0.70 Å from a 7-fold site of Hf, with 3 O at 1.64 to 1.67 Å and 1 Mg at 2.80 Å. Those two atoms are 2.80 Å apart.", "relaxation_is_a_rough_one_from_an_extended_curve_in": "HSE06, DD-r²SCAN, HISS and r²SCAN", "relaxation_energy_eV": {"HSE06": 2.01, "DD-r²SCAN": 2.36, "HISS": 2.49, "r²SCAN": 1.96}, "phonon_energy_meV": {"HSE06": 27, "DD-r²SCAN": 28, "HISS": 28, "r²SCAN": 26}, "Huang_Rhys_factor": {"HSE06": 68.0, "DD-r²SCAN": 79.0, "HISS": 82.0, "r²SCAN": 67.0}}], "electron_capture": {"reaction": "Mg_Hf–Si_Hf(-2) + e⁻ → Mg_Hf–Si_Hf(-3)", "centre": "repulsive", "energy_released_eV": {"HSE06": 0.67, "DD-r²SCAN": 1.14, "HISS": 0.89, "r²SCAN": 0.43}, "barrier_rests_on_an_extended_curve_in": "DD-r²SCAN and r²SCAN", "Marcus's_barrier_eV": {"HSE06": 0.22, "DD-r²SCAN": 0.13, "HISS": 0.22, "r²SCAN": 0.28}, "absorbed_light_that_frees_the_carrier_eV": {"HSE06": 2.65, "DD-r²SCAN": 3.19, "HISS": 3.03, "r²SCAN": 2.23}, "direct_multiphonon_cross_section_at_300_K_cm²": {"HSE06": "under 1e-24", "DD-r²SCAN": 3.2e-23, "HISS": "under 1e-24", "r²SCAN": "under 1e-24"}, "in_HSE06": {"coupling_eV_per_u½Å": 0.02, "coupling_taken_at": "Mg_Hf–Si_Hf(-3)", "Sommerfeld_factor_at_300_K": 0.00016}}, "hole_capture": {"reaction": "Mg_Hf–Si_Hf(-3) + h⁺ → Mg_Hf–Si_Hf(-2)", "centre": "attractive", "energy_released_eV": {"HSE06": 5.05, "DD-r²SCAN": 5.44, "HISS": 5.69, "r²SCAN": 4.15}, "barrier_on_the_curves_eV": {"HSE06": "not found, as the level stops moving", "DD-r²SCAN": "not found, as the level stops moving", "HISS": "not found, as the level stops moving", "r²SCAN": "not found, as the level stops moving"}, "Marcus's_barrier_eV": {"HSE06": 1.16, "DD-r²SCAN": 1.18, "HISS": 1.23, "r²SCAN": 0.69}, "emitted_light_eV": {"HSE06": 3.07, "DD-r²SCAN": 3.39, "HISS": 3.54, "r²SCAN": 2.35}, "its_width_at_0_K_eV": {"HSE06": 0.42, "DD-r²SCAN": 0.42, "HISS": 0.42, "r²SCAN": 0.41}, "no_cross_section": "The curves give none."}, "agreement_between_methods": {"the_level_lies": {"in the gap's upper half": "HSE06, DD-r²SCAN, HISS and r²SCAN"}, "the_electron's_capture_is": {"not inverted": "HSE06, DD-r²SCAN, HISS and r²SCAN"}, "the_hole's_capture_is": {"inverted": "HSE06, DD-r²SCAN, HISS and r²SCAN"}, "range_of_λ_among_the_hybrids_as_percent_of_its_mean": 15}, "atoms_in_HSE06": {"orbital_that_takes_the_carrier": "By Löwdin's projections at x = 0.43 and one k-point, which can make like atoms differ, it has 51% on Si1 (mostly p), 6% on O4 (mostly p) and 6% on O1 (mostly p), and 4% on the half of the atoms that is furthest from the defect.", "bonds_and_near_distances_that_change_most_Å_from_-2_to_-3": ["O4–Si1 1.741 → 2.769", "O4–Hf3 2.509 → 2.129", "Hf1–O4 2.372 → 2.145", "Hf2–O4 2.281 → 2.054", "O1–Mg1 2.398 → 2.193", "O10–Hf4 2.345 → 2.204"], "columns": "atom | place at x = 0, in Å from the defect's middle | move to x = 1, in Å | moments at x = 0 and 1, in μB | Bader charges likewise", "nearest_atoms": ["Mg1 | -0.99 0.41 -0.94 | 0.03 -0.01 0.07 | 0.00 0.00 | 1.77 1.77", "Si1 | 0.99 -0.41 0.94 | -0.11 0.21 0.21 | 0.00 0.56 | 3.27 2.52", "O1 | 0.08 0.93 1.14 | -0.37 0.01 0.00 | 0.00 0.06 | -1.57 -1.58", "O2 | 0.53 -0.84 -0.57 | 0.21 0.08 0.16 | 0.00 0.05 | -1.58 -1.58", "O3 | 0.40 -1.50 2.02 | -0.09 0.02 0.05 | 0.00 0.06 | -1.55 -1.55", "O4 | 2.62 -0.95 0.61 | 0.65 -0.32 -0.37 | 0.00 0.03 | -1.55 -1.38", "O5 | 0.23 1.93 -1.55 | -0.01 -0.01 0.02 | 0.00 0.00 | -1.41 -1.41", "O6 | -1.65 -1.08 -2.28 | 0.02 0.02 0.03 | 0.00 0.00 | -1.44 -1.44", "O7 | -2.42 1.49 0.20 | -0.14 0.06 0.01 | 0.00 0.00 | -1.46 -1.44", "O8 | -2.14 1.50 -2.51 | -0.01 0.00 0.01 | 0.00 0.00 | -1.43 -1.43", "O9 | -2.10 -1.22 0.42 | 0.00 0.01 -0.01 | 0.00 0.00 | -1.41 -1.41", "Hf1 | 1.89 -2.21 -1.26 | 0.09 0.03 0.04 | 0.00 0.01 | 2.76 2.76", "Hf2 | 3.66 -2.54 1.86 | 0.04 -0.01 -0.07 | 0.00 0.01 | 2.77 2.77", "O10 | 2.63 -3.56 0.17 | -0.07 -0.13 0.00 | 0.00 0.00 | -1.42 -1.41", "Hf3 | 4.14 0.48 -0.78 | -0.01 -0.09 0.01 | 0.00 0.01 | 2.75 2.77", "Hf4 | 1.51 -5.23 1.39 | 0.01 0.01 -0.01 | 0.00 0.00 | 2.76 2.76"]}, "curves_in_HSE06": {"columns": "x | Q in u½Å | the cell's energy in eV above its own minimum, of Mg_Hf–Si_Hf(-2) | of Mg_Hf–Si_Hf(-3). Brackets mark a point that the curve leaves out, as one charge's electrons are changing their state there or before it, and a dash one that wasn't obtained.", "points": ["-0.40 | -2.22 | 2.667 | (3.813)", "-0.32 | -1.78 | 1.455 | (2.602)", "-0.23 | -1.29 | 0.633 | (1.781)", "-0.16 | -0.92 | 0.286 | (1.434)", "0.00 | 0.00 | 0.000 | (1.135)", "0.14 | 0.80 | 0.121 | (1.176)", "0.29 | 1.61 | 0.378 | 1.062", "0.43 | 2.41 | 0.673 | 0.771", "0.57 | 3.21 | 0.957 | 0.464", "0.71 | 4.02 | 1.216 | 0.215", "0.86 | 4.82 | 1.456 | 0.055", "1.00 | 5.62 | 1.698 | 0.000", "1.23 | 6.91 | 2.159 | 0.145", "1.46 | 8.24 | 2.818 | 0.601", "1.71 | 9.61 | 3.777 | 1.405", "1.96 | 11.02 | 5.133 | 2.620"]}, "host_crystal": {"primitive_cell_Å": ["5.1136 0.0000 -0.0068", "0.0000 5.1816 0.0000", "-0.8647 0.0000 5.2237"], "supercell_matrix": [[-1, 2, -1], [1, 2, 1], [2, -1, -1]], "nearest_image_Å": 12.4, "means_over_directions_in_r²SCAN": {"optical_permittivity": 4.55, "static_permittivity": 17.6, "mean_longitudinal_optical_phonon_meV": 83}, "masses_of_one_band_and_valley_in_HSE06": {"electron": {"density_of_states": 1.6, "harmonic_mean": 1.3}, "hole": {"density_of_states": 3.1, "harmonic_mean": 2.7}}}, "notes_on_the_results": {"notes_with_values_in_HSE06_unless_they_name_another_method": ["When the lowest Mg_Hf–Si_Hf(-2) was given an electron, it relaxed to a state 0.78 eV above the lowest Mg_Hf–Si_Hf(-3).", "In HSE06, DD-r²SCAN, HISS and r²SCAN the level stops moving along the line before it reaches the valence band. An excited state, which an extended curve may follow, or other motions could still take it there, so this doesn't show that holes are captured slowly.", "In HSE06, DD-r²SCAN, HISS and r²SCAN an atom moves by over 0.6 Å, so one straight vibration describes the change only roughly."]}, "run_times": ["HSE06 relaxation and search for lower electronic states in our DFT code, 4 runs (144 atoms): 31 to 49 s each on one H100.", "HSE06 in our DFT code: both charges' relaxations, the points of both curves, and the searches for lower electronic states (144 atoms): 299 s on one H100.", "HSE06 relaxation of the perfect supercell, and band edges in the primitive cell, in our DFT code (144 atoms): 19 s on one H200.", "HSE06 electron–phonon couplings with the band edges in our DFT code (144 atoms): 113 s on one H100.", "DD-r²SCAN in our DFT code: both charges' relaxations, the points of both curves, and the searches for lower electronic states (144 atoms): 330 s on one H100.", "DD-r²SCAN relaxation of the perfect supercell, and band edges in the primitive cell, in our DFT code (144 atoms): 17 s on one H200.", "HISS in our DFT code: both charges' relaxations, the points of both curves, and the searches for lower electronic states (144 atoms): 324 s on one H100.", "HISS relaxation of the perfect supercell, and band edges in the primitive cell, in our DFT code (144 atoms): 49 s on one H200.", "r²SCAN in our DFT code: both charges' relaxations, the points of both curves, and the searches for lower electronic states (144 atoms): 1,672 s on 32 vCPUs (AMD EPYC 9755).", "r²SCAN relaxation of the perfect supercell, and band edges in the primitive cell, in our DFT code (144 atoms): 20 s on 32 vCPUs (AMD EPYC)."]}